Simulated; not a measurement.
{"formula": "Ti2Ta4C3S3", "space_group": "C2/c", "property": "band gap", "method": {"name": "HSE06, without phonons or spin–orbit coupling, but for the values that name the coupling", "program": "dft", "known_error": "In our tests HSE06 closed several narrow gaps, of up to 0.3 eV, and an optical one of 0.75 eV. A zero can also be false where the real crystal has a lower symmetry."}, "notes": ["The calculation keeps the crystal's symmetry, so it could miss a gap that needs orbitals or charges to order, or atoms to pair."], "values": {"band_gap_eV": 0.0, "band_gap_with_spin_orbit_eV": 0.0}, "structure": {"cell": {"a": 9.851, "b": 5.695, "c": 11.811, "beta": 106.17}, "sites": [["Ti", "8f", 0.0503, 0.0822, 0.9041], ["Ta", "8f", 0.1147, 0.415, 0.0942], ["Ta", "8f", 0.2195, 0.4175, 0.4058], ["C", "4c", 0.25, 0.25, 0], ["C", "8f", 0.0817, 0.2455, 0.5], ["S", "4e", 0, 0.5868, 0.25], ["S", "8f", 0.1649, 0.0818, 0.2499]], "relaxed_in": "r²SCAN", "starting_structure": "a calculated one from the Open Quantum Materials Database"}, "ground_state": {"method": "r²SCAN", "program": "dft", "energy_above_hull_meV_per_atom": 51, "band_gap_eV": 0.0, "band_gap_with_spin_orbit_eV": 0.0, "magnetic_order": "none"}, "notes_on_the_results": {"notes": ["When HSE06 is made self-consistent with spin–orbit coupling, there is still no gap."]}, "run_times": {"this_property": ["HSE06 single point with band energies (24 atoms, 50 k-points, bands at 7 k-points): 40 s on 16 vCPUs (AMD EPYC).", "HSE06 single point (24 atoms, 50 k-points): 37 s on 16 vCPUs (AMD EPYC).", "r²SCAN+SOC single point with band energies (24 atoms, 100 k-points, with a search for the band edges over many further k-points): 1.8 min on 16 vCPUs (AMD EPYC).", "HSE06+SOC single point with band energies (24 atoms, 50 k-points, bands at 4 k-points): 8.9 min on 16 vCPUs (AMD EPYC).", "Together these used 3.2 vCPU-hours."]}}